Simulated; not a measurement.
{"material": "Two layers of CaI₂, antiparallel", "series": ["One layer on CaI₂, antiparallel, on a common lattice: the upper layer changes", "CaI₂ on one layer, antiparallel, on a common lattice: the lower layer changes", "Bilayers of one compound, octahedral (T), in which one layer is the mirror image of the other: the compound changes"], "method": "Plane-wave PAW DFT in VASP, with static nuclei and a dipole correction, for a free-standing stack. It's relaxed in r²SCAN+rVV10 at 380 eV and 9×9 k-points, and again in each of rev-vdW-DF2, optB86b-vdW and LDA, on that method's own lattice. The lattice is the lone layer's. HSE06-D3(BJ) gives single points on the r²SCAN+rVV10 structures, at 350 eV and 6×6 k-points. Levels are generalised Kohn–Sham ones, on the mesh and the lines of symmetry, or for HSE06 on its mesh and at the main method's edges and valleys. Spin–orbit coupling is left out unless it's named, and starts with spin were tried in r²SCAN+rVV10. Each layer's type of structure is assumed, and it may never have been made in that form. The whole upper layer is shifted along the cell's long diagonal, and at each shift only its mean place in the plane is held. Each stacking keeps its symmetry, which in the hollows is threefold. Barriers and stresses are read from a Fourier series through those energies and slopes. Real bilayers switch by moving their walls, so the barrier gives no coercive field. The FFT grids are set by hand, so that compared runs share them, and VASP warns wherever one is under its accurate size.", "definitions": "In the eclipsed stacking the facing anions lie over each other, and the hollow ones are a third and two thirds of the cell's long diagonal from it. A stacking's letters are its planes' sites from the bottom, with capitals for the anions and a space between layers. Two layers are parallel if the sites run the same way from the first plane of each to its second. The binding energy is against the layers alone on the same lattice, per area of one interface, and a spacing is between the facing planes of atoms. The potential's step is the electrostatic potential in the vacuum above less that below, and so is positive where the dipole points up. An electron's vacuum level is that much higher below than above. The polarisation is the dipole per area, which is ε₀ times the step. The moved electrons are those that cross the middle of a gap as the layers are put together.", "known_errors": ["Against measurements, r²SCAN+rVV10's mean absolute error, as a share of their mean, is 16% for the steps of BN's and four dichalcogenides' parallel stacks of 2 to 6 layers (chiefly Wang et al., arXiv:2108.07659, and Cao et al., arXiv:2407.20303; 14 values, mostly too low; 18% in changes between like cases, with 13 of 16 the right way; mark met); 2.8% for a BN bilayer's steps up to 1.7 GPa (arXiv:2609.30491; 5 values, mostly too high; 13% in changes between like cases, with 10 of 10 the right way; mark met); 6% for the splittings at K between the layers of WSe₂ (2 values; 36% in changes between like cases, with 1 of 1 the right way; mark met); 7% for bilayers' shear modes (10 values, mostly too low; 29% in changes between like cases, with 4 of 4 the right way; mark met); 6% for their breathing modes (7 values, mostly too low; 48% in changes between like cases, with 5 of 5 the right way; mark met); 51% for a shear wall's width in WS₂ (Weston et al., arXiv:1911.12664, who don't define it; 1 value, too high; mark missed); 0.3% for hexagonal layers' lattice constants, against their bulk crystals' (11 values, mostly too high; 2.2% in changes between like cases, with 53 of 53 the right way; mark met); 1.6% for the distances between layers' middles, against their bulk crystals' (13 values, mostly too high; 3.4% in changes between like cases, with 67 of 67 the right way; mark met). The marks are our own, and were set beforehand.", "Barriers and binding energies weren't checked against measurements. In an early sample of these bilayers, the bridge's energy differs from the RPA's by 6% (40 cases, and 30% at worst) in r²SCAN+rVV10, and by 77% (40 cases, mostly above, and 124% at worst) in HSE06-D3(BJ). Neither the RPA nor HSE06-D3(BJ) has its own spacings, on which that energy depends steeply.", "The LDA has no long-range dispersion. Its binding energies in an early sample of bilayers differ from r²SCAN+rVV10's by 34% (144 cases, mostly below, and 50% at worst).", "In an early sample, Quantum ESPRESSO differs from VASP by 7% (47 cases, mostly below, and at worst −9.9 against +1.9 mV) in the step, and 11% (56 cases, mostly below, and 18% at worst) in the bridge's energy. Each such percentage is the sum of the differences' sizes over the sum of the values'. A later case can differ by more than the sample's worst.", "A Janus layer's own step differs between the codes through Quantum ESPRESSO's potentials, which were made for PBE. In one MoSSe layer its step is 11% under VASP's with PseudoDojo's and 5% over with SG15's, while harder potentials move VASP's by under 2%.", "Band edges and gaps weren't checked against measurements. These methods' gaps, HSE06's included, are usually under a free layer's quasiparticle gap."], "layers_from_the_bottom": [{"layer": "CaI₂", "structure": "octahedral (T)", "r²SCAN+rVV10": {"own_lattice_constant_A": 4.478, "strain_percent": 0.0, "size_of_its_own_step_V": 0.0}}], "symmetry": "The two hollow stackings are each other's mirror images, with the same energy and opposite dipoles. So only the first is listed, and the bridge and the eclipsed stacking have no vertical dipole.", "lattice_constant_A": {"r²SCAN+rVV10": 4.478, "rev-vdW-DF2": 4.46, "optB86b-vdW": 4.447, "LDA": 4.349}, "binding_energy_in_the_lower_hollow_meV_per_A2": {"r²SCAN+rVV10": 9.43, "LDA": 6.93}, "stackings": {"first hollow": {"sites": "AbC AcB", "spacing_A": {"r²SCAN+rVV10": 3.483, "rev-vdW-DF2": 3.433, "optB86b-vdW": 3.429, "LDA": 3.278}, "potential's_step_mV": {"r²SCAN+rVV10": -8.6, "rev-vdW-DF2": -5.6, "optB86b-vdW": -5.7, "LDA": -3.1, "HSE06-D3(BJ)": -8.8}, "upward_force_left_on_the_upper_layer_eV_per_A_per_cell": {"HSE06-D3(BJ)": -0.075}, "electrons_moved_up_1e12_per_cm2": {"r²SCAN+rVV10": [0.17]}, "rise_of_the_mean_potential_at_the_atoms_between_the_layers_mV": {"r²SCAN+rVV10": -9.5, "rev-vdW-DF2": -6.6, "rev-vdW-DF2 with spin–orbit coupling": -6.6, "optB86b-vdW": -6.6, "LDA": -5.0, "HSE06": -9.5}, "shear_mode_of_rigid_layers_per_cm": {"r²SCAN+rVV10": 12.1, "rev-vdW-DF2": 12.3, "optB86b-vdW": 12.5, "LDA": 13.3}, "breathing_mode_of_rigid_layers_per_cm": {"r²SCAN+rVV10": 23.8, "rev-vdW-DF2": 24.4, "optB86b-vdW": 24.8, "LDA": 26.5}, "gap_eV": {"r²SCAN+rVV10": 4.24, "rev-vdW-DF2": 3.687, "rev-vdW-DF2 with spin–orbit coupling": 3.341, "optB86b-vdW": 3.703, "LDA": 3.413, "HSE06": 4.892}, "valence_and_conduction_edges_against_the_vacuum_above_eV": {"r²SCAN+rVV10": [-7.007, -2.767], "rev-vdW-DF2": [-6.776, -3.089], "rev-vdW-DF2 with spin–orbit coupling": [-6.424, -3.084], "optB86b-vdW": [-6.739, -3.036], "LDA": [-6.694, -3.281], "HSE06": [-7.359, -2.467]}, "their_places": {"r²SCAN+rVV10": ["Γ, with 43% and 57% on the layers from the bottom", "M, with 59% and 41% on the layers from the bottom"], "rev-vdW-DF2 with spin–orbit coupling": ["Γ, with 46% and 54% on the layers from the bottom", "M, with 58% and 42% on the layers from the bottom"], "HSE06": ["Γ, with 44% and 56% on the layers from the bottom", "M, with 57% and 43% on the layers from the bottom"]}}, "bridge": {"sites": "midway between the hollows", "energy_over_the_first_hollow_meV_per_cell": {"r²SCAN+rVV10": 15.79, "LDA": 16.52, "HSE06-D3(BJ)": 24.41}, "spacing_A": {"r²SCAN+rVV10": 3.625, "LDA": 3.433}, "upward_force_left_on_the_upper_layer_eV_per_A_per_cell": {"HSE06-D3(BJ)": -0.071}}, "eclipsed": {"sites": "AbC CbA", "energy_over_the_first_hollow_meV_per_cell": {"r²SCAN+rVV10": 68.64, "LDA": 60.48, "HSE06-D3(BJ)": 109.84}, "spacing_A": {"r²SCAN+rVV10": 4.246, "rev-vdW-DF2": 4.163, "optB86b-vdW": 4.143, "LDA": 4.048}, "upward_force_left_on_the_upper_layer_eV_per_A_per_cell": {"HSE06-D3(BJ)": -0.056}}}, "sliding_between_the_hollows": {"change_in_the_step_from_the_first_to_the_second_mV": {"r²SCAN+rVV10": 17.1, "rev-vdW-DF2": 11.2, "optB86b-vdW": 11.5, "LDA": 6.2, "HSE06-D3(BJ)": 17.7}, "half_the_change_in_polarisation_pC_per_m": {"r²SCAN+rVV10": 0.076, "rev-vdW-DF2": 0.05, "optB86b-vdW": 0.051, "LDA": 0.027, "HSE06-D3(BJ)": 0.078}, "methods_agree_on_that_change's_sign": "yes", "barrier_from_the_lower_hollow_meV_per_cell": {"r²SCAN+rVV10": 15.79, "LDA": 16.52}, "barrier_from_the_lower_hollow_meV_per_A2": {"r²SCAN+rVV10": 0.909, "LDA": 1.009}, "largest_shear_stress_out_of_the_lower_hollow_MPa": {"r²SCAN+rVV10": 180.0, "LDA": 209.0}}, "lone_wall_between_opposite_domains": {"model": "These are worked out from each method's sliding curve and the layer's stiffness, by the continuum Frenkel–Kontorova model of two flat sheets that share the strain, and not from a cell with a wall in it. A shear wall runs along the slip, and a tensile one across it. The width is the slip over its steepest gradient.", "layer's_C11_and_C12_N_per_m": {"r²SCAN+rVV10": [20.8, 4.2], "rev-vdW-DF2": [19.8, 4.0], "optB86b-vdW": [20.1, 4.1], "LDA": [20.3, 4.3]}, "shear_wall's_energy_eV_per_nm": {"r²SCAN+rVV10": 0.379, "rev-vdW-DF2": 0.379, "optB86b-vdW": 0.385, "LDA": 0.384}, "shear_wall's_width_nm": {"r²SCAN+rVV10": 3.09, "rev-vdW-DF2": 2.91, "optB86b-vdW": 2.86, "LDA": 2.8}, "tensile_wall's_energy_eV_per_nm": {"r²SCAN+rVV10": 0.599, "rev-vdW-DF2": 0.599, "optB86b-vdW": 0.611, "LDA": 0.611}, "tensile_wall's_width_nm": {"r²SCAN+rVV10": 4.89, "rev-vdW-DF2": 4.6, "optB86b-vdW": 4.54, "LDA": 4.45}}, "r²SCAN+rVV10_along_the_long_diagonal": {"shift_from_the_eclipsed_stacking_A": [0.0, 1.293, 2.585, 3.232, 3.878], "energy_meV_per_cell": [68.64, 45.75, 0.0, 9.23, 15.79], "spacing_A": [4.246, 3.944, 3.483, 3.563, 3.625], "potential's_step_mV": [0.0, -1.2, -8.6, -5.2, 0.0]}, "r²SCAN+rVV10_structure_in_the_first_hollow": {"cell_A": [[3.8782, -2.2391, 0.0], [3.8782, 2.2391, 0.0], [0.0, 0.0, 25.0]], "fractional_positions": {"I": "0.0000 0.0000 0.2882; 0.6667 0.6667 0.4303; 0.0000 0.0000 0.5697; 0.3333 0.3333 0.7118", "Ca": "0.3333 0.3333 0.3593; 0.6667 0.6667 0.6407"}}, "run_times": ["r²SCAN+rVV10 relaxation in VASP, 7 runs (3 to 6 atoms): 81 to 343 s each on 8 vCPUs (AMD EPYC).", "r²SCAN+rVV10 relaxation in VASP, 4 runs (6 atoms): 226 to 371 s each on 16 vCPUs (AMD EPYC).", "r²SCAN+rVV10 single point and bands in VASP (6 atoms): 275 s on 16 vCPUs (AMD EPYC).", "r²SCAN+rVV10 single points in VASP (6 atoms): 455 s on 8 vCPUs (AMD EPYC).", "rev-vdW-DF2 relaxation in VASP, 9 runs (3 to 6 atoms): 31 to 390 s each on 8 vCPUs (AMD EPYC, Intel Xeon).", "rev-vdW-DF2 single point and bands in VASP (6 atoms): 127 s on 8 vCPUs (AMD EPYC).", "rev-vdW-DF2 single point and bands with spin–orbit coupling in VASP (6 atoms): 365 s on 16 vCPUs (AMD EPYC).", "rev-vdW-DF2 single points in VASP (6 atoms): 355 s on 8 vCPUs (AMD EPYC).", "optB86b-vdW relaxation in VASP, 9 runs (3 to 6 atoms): 35 to 275 s each on 8 vCPUs (AMD EPYC, Intel Xeon).", "optB86b-vdW single point and bands in VASP (6 atoms): 111 s on 8 vCPUs (AMD EPYC).", "optB86b-vdW single points in VASP (6 atoms): 263 s on 8 vCPUs (AMD EPYC).", "LDA relaxation in VASP, 9 runs (3 to 6 atoms): 18 to 226 s each on 8 vCPUs (AMD EPYC, Intel Xeon).", "LDA single point and bands in VASP (6 atoms): 143 s on 8 vCPUs (AMD EPYC).", "LDA single points in VASP (6 atoms): 194 s on 8 vCPUs (AMD EPYC).", "HSE06-D3(BJ) single point in VASP, 3 runs (6 atoms): 311 to 664 s each on 32 vCPUs (AMD EPYC).", "r²SCAN+rVV10 single points with spin in VASP (6 atoms): 595 s on 8 vCPUs (AMD EPYC).", "r²SCAN+rVV10 single points of the layers, together and alone, in VASP (6 atoms): 344 s on 8 vCPUs (AMD EPYC)."]}